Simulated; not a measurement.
{"formula": "CsAm2Cl8", "space_group": "C2/m", "property": "magnetic ordering temperature, exchange couplings and magnons", "method": {"name": "r²SCAN linear response, with a classical Monte Carlo", "program": "The DFT code and UppASD 6.0.2", "known_error": "Our tests had too few crystals with such spins to give its error, but a weak ferromagnet's temperature can be over ten times too high."}, "notes": ["These values belong to the calculated collinear order, which may well not be the real one, and another order would have others.", "The spins are turned slightly, with all the electrons free to relax, and the energy is mapped on E = −Σ J e·e over pairs of unit vectors, so a positive J favours parallel spins.", "The response is on a k-mesh of 324 points, with 122 empty bands and a smearing of 0.1 eV.", "The Curie–Weiss temperature is much rougher than an ordering temperature, and can have the wrong sign where couplings compete.", "An element's sites are numbered as they come in the structure.", "The remaining notes are on the crystal's structure and ground state.", "Nearly all the compounds of Am from which the hull is built are copies of like elements' compounds, so a missing competing phase is likelier than usual.", "A partly filled 5f shell has several states in r²SCAN, and a calculation can end in one that is up to 0.1 eV per atom above the lowest, with another gap and another ranking of the magnetic orders. In our tests against measurement, r²SCAN bound trivalent americium too weakly, by about 0.8 eV for each Am atom, and tetravalent by 0.4. So it can make americium divalent where it really isn't.", "r²SCAN+rVV10 can give a metal moments that are too large, or that the real one lacks, and can choose the wrong order."], "caution": "Some of these results are doubtful; see the notes after them.", "structure": {"cell": {"a": 8.479, "b": 12.936, "c": 5.379, "beta": 99.24}, "sites": [["Cs", "2a", 0, 0, 0], ["Am", "4h", 0, 0.323, 0.5], ["Cl", "4g", 0, 0.2666, 0], ["Cl", "4i", 0.4063, 0, 0.2226], ["Cl", "8j", 0.1912, 0.1391, 0.5689]], "relaxed_in": "r²SCAN+rVV10", "starting_structure": "a guess, made by putting other elements into another crystal's structure, with its cell estimated from like compounds, by learned potentials and a fit to DFT's volumes"}, "values": {"curie_temperature_K": null}, "ground_state": {"method": "r²SCAN+rVV10", "program": "dft", "energy_above_hull_meV_per_atom": 16, "magnetic_order": "ferromagnetic"}, "notes_on_the_results": {"notes": ["Because of the f moments of Am, none of the figures below is given as a value.", "An oxide or a halide without a gap is often a false metal, whose couplings can be far from the real crystal's.", "In this calculation it is a metal. Its spins are Am 5.50 μB, with what they induce around them. The moment on Cl2 (0.14 μB) counts as induced, and not as a spin. Spin–orbit coupling is left out, and the functional describes the f moments of Am badly, so what follows may be far from the truth.", "The chief couplings in meV, each with the first atom's number of such neighbours: Am–Am +10.4 (1 at 4.58 Å), +5.5 (2 at 4.64 Å), +9.4 (2 at 5.38 Å), +0.5 (2 at 6.57 Å), +1.9 (2 at 7.06 Å), +0.44 (4 at 7.73 Å).", "All of one atom's couplings add up to: Am +49.1 meV. The model fades them out between 7 and 14 Å, and each sum is of the faded ones, though the chief couplings are given whole.", "In the model this order is stable against every small turn, so no spiral, canting or other order lies lower.", "In a classical Monte Carlo (UppASD) it orders at 136 K, against 190 K in mean field. The Curie–Weiss temperature is +190 K.", "Magnons, by UppASD's linear spin-wave theory without anisotropy: their band is 30 meV wide, and the stiffness D of ħω = Dq² is 83 meV Å², the geometric mean of three principal values that run from 58 to 130. That is an exchange stiffness A of 1.2 pJ/m. The higher magnons would be broadened by the electrons' spin flips.", "The remaining notes are on the crystal's structure and ground state.", "The ground state's moments on americium are the spins alone, without the orbital moments that spin–orbit coupling brings. The real moments on americium, and their order, may be quite different, or they may vanish.", "r²SCAN puts the filled 5f levels of americium too high and the empty ones too low, which can close a gap, and then makes its magnetic order unreliable. Such salts are usually insulators, so the real crystal may well have a gap.", "Spin–orbit coupling takes the ground state's density of states at the Fermi level from 0.63 to 0.83 per eV per atom. So large a change may come from a sharp peak, and is then unreliable."]}, "run_times": {"this_property": ["r²SCAN single point (11 atoms, 75 k-points, spin-polarised, light settings): 29 s on 4 vCPUs (Intel Xeon).", "r²SCAN single point with exchange couplings (11 atoms, 324 k-points, spin-polarised): 23 min on 16 vCPUs (Intel Xeon).", "UppASD, classical Heisenberg Monte Carlo temperature scan with the model's ground state and spin waves (2 spins and 78 couplings per cell, supercells of some thousands of spins): 31 s on 16 vCPUs (AMD EPYC).", "Together these used 6.2 vCPU-hours."]}}